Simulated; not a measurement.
{"formula": "MgInGaF6", "space_group": "P312", "property": "large polarons", "method": {"name": "r²SCAN, by Fröhlich's model and Feynman's solution of it, from the band masses, the Born charges and the vibrations at Γ", "program": "dft", "known_error": "In our tests on six simple semiconductors and halides, the electrons' coupling lay within 20% of the value that follows from measurements in five (listed by Devreese, arXiv:cond-mat/0004497) and was half of it in CuCl (whose measured phonon we took from memory), and holes, edges of d or f bands and compounds of Pb, Bi or Po weren't tested."}, "notes": ["Spin–orbit coupling is left out. Where an edge is made of the levels of In, other than s levels, it can change that carrier's mass severalfold, and the other values change with the mass.", "Masses are in electron masses, at the polar phonons' energy from each band edge, and α is the Fröhlich coupling. The model leaves out short-range forces, which can trap a carrier whatever its α.", "Here k is in the reciprocal vectors of the cell that is given.", "The remaining notes are on the crystal's structure and ground state.", "The gap of a halide in r²SCAN is typically 25 to 35% too narrow, by our tests."], "caution": "Some of these results are doubtful; see the notes after them.", "values": {"electron_frohlich_coupling": null, "electron_polaron_binding_meV": null, "electron_polaron_mass_m_e": null, "hole_frohlich_coupling": 9.61, "hole_polaron_binding_meV": null, "hole_polaron_mass_m_e": null, "mean_longitudinal_polar_phonon_meV": 29}, "structure": {"cell": {"a": 5.213, "c": 5.99}, "sites": [["Mg", "1a", 0, 0, 0], ["In", "1d", "1/3", "2/3", 0.5], ["Ga", "1e", "2/3", "1/3", 0], ["F", "6l", 0.3464, 0.0515, 0.823]], "relaxed_in": "r²SCAN", "starting_structure": "a calculated one from the Alexandria database"}, "ground_state": {"method": "r²SCAN", "program": "dft", "energy_above_hull_meV_per_atom": 34, "magnetic_order": "none"}, "notes_on_the_results": {"notes": ["ε∞ is 2.43 and ε₀ is 12.1, and 1/ε∞ − 1/ε₀, as a mean over directions, is 0.324. The longitudinal polar modes that screen most lie between 10 and 68 meV. One mean stands for them only roughly.", "Electrons, at A: the conductivity mass is 0.53, and α uses ⟨√m⟩² = 0.53. Summed over the polar modes, α is 5.57, and with a mean phonon of 29 meV the length √(ħ/2mω) is 15.8 Å. The polaron is bound by 177 meV, and its mass is 2.9. The polaron's binding and mass are unsure, since so strongly coupled a carrier may well trap itself and hop, which a large polaron's model doesn't describe. None of these numbers for the electrons counts as a value, since in r²SCAN another valley at M, or a flat stretch of the band, lies within 0.05 eV of their edge, and the model leaves that out.", "Holes, at a point near k = (0.33, 0.33, 0.21): the conductivity mass is 1.6, and α uses ⟨√m⟩² = 1.6. Summed over the polar modes, α is 9.61, and with a mean phonon of 29 meV the length √(ħ/2mω) is 9.2 Å. The polaron is bound by 365 meV, and its mass is 160. The polaron's binding and mass count as no value, since so strongly coupled a carrier may well trap itself and hop, which a large polaron's model doesn't describe."]}, "run_times": {"this_property": ["r²SCAN DFPT Γ-point phonons, permittivity and Born charges with their ground state (9 atoms, 81 k-points, further k-points of its own for the field's response): 20 s on 16 vCPUs (AMD EPYC).", "r²SCAN single point with band energies, 4 runs (9 atoms, 81 k-points): from 7 s (bands at 6 k-points) to 14 s (bands at 56 k-points) on 4 vCPUs (AMD EPYC), summing to 35 s.", "r²SCAN single point with band energies (9 atoms, 81 k-points, bands at 197 k-points): 9 s on 16 vCPUs (AMD EPYC).", "Together these used 10 vCPU-minutes."]}}